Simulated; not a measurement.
{"formula": "LaTe3", "space_group": "Cmcm", "property": "electron–phonon coupling and superconductivity", "method": {"name": "Harmonic phonons and their coupling to the electrons by linear response in PBEsol, with spin–orbit coupling, and then the isotropic Eliashberg equations, with an assumed μ* of 0.13, the conventional value (arXiv:cond-mat/9604124), which we take at the phonons' root mean square energy", "program": "dft", "known_error": "In our tests on 11 heavy superconductors it gave 0.4 to 3.4 times the measured transition temperatures, and typically 0.8 times."}, "notes": ["The mesh of phonons stands for a supercell 13 Å wide. The electrons' smearing of 0.4 eV, with which the phonons were calculated, can hide a weak charge-density wave. For the sums over the Fermi surface, the phonons and their coupling were interpolated onto a much denser mesh.", "Our own script gets the gap at 0 K, which is Δ and not 2Δ, from the isotropic transition by Mitrović's fit, the coherence length from that gap, and the penetration depth from λ and the plasma energy, as means over directions for a crystal without defects.", "It's in PBEsol since we don't run r²SCAN's linear response with spin–orbit coupling."], "caution": "Some of these results are doubtful; see the notes after them.", "values": {"electron_phonon_coupling_lambda": 0.49, "lambda_by_the_element_that_moves": {"La": 0.06, "Te": 0.43}, "three_lowest_branches_share_of_lambda_percent": 18, "most_strongly_coupled_share_of_the_zone_that_gives_half_of_lambda_percent": 29, "superconducting_temperature_K": 0.7, "superconducting_temperature_at_other_mu_star_K": {"0.10": 1.2, "0.16": 0.35}, "superconducting_temperature_anisotropic_K": 0.83, "superconducting_temperature_by_mcmillans_formula_K": 0.77, "superconducting_temperature_by_allen_and_dynes_formula_K": 0.78, "superconducting_gap_meV": 0.11, "london_penetration_depth_nm": 44, "coherence_length_nm": 1700, "sommerfeld_coefficient_with_phonon_enhancement_mJ_per_K2_per_mol_of_formula_units": 3.1, "states_of_both_spins_at_fermi_level_per_eV_per_atom": 0.22, "plasma_energy_eV": 5.4, "root_mean_square_fermi_speed_1e6_m_per_s": 1.27, "coupling_weighted_logarithmic_mean_phonon_energy_meV": 9.7, "coupling_weighted_root_mean_square_phonon_energy_meV": 11, "lambda_times_mean_square_phonon_energy_meV2": 55, "phonon_energy_below_which_half_of_lambda_lies_meV": 9.9, "highest_phonon_energy_meV": 19}, "measured": ["Measured: Sommerfeld coefficient 0.275 mJ/(K² mol of atoms) (give or take 0.1, with the Fermi surface partly gapped by charge-density waves, from 1.9 to 3.7 K, from the heat capacity, on a single crystal)."], "structure": {"cell": {"a": 4.432, "b": 26.629, "c": 4.384}, "sites": [["La", "4c", 0, 0.1693, 0.25], ["Te", "4c", 0, 0.2956, 0.25], ["Te", "4c", 0, 0.5709, 0.25], ["Te", "4c", 0, 0.9295, 0.25]], "relaxed_in": "r²SCAN+rVV10", "starting_structure": "a calculated one from the Materials Project"}, "ground_state": {"method": "r²SCAN+rVV10", "program": "dft", "energy_above_hull_meV_per_atom": 0, "magnetic_order": "none"}, "notes_on_the_results": {"notes": ["A separate calculation in r²SCAN, without spin–orbit coupling, found an imaginary harmonic phonon, of 4.1i meV. So the crystal may distort, or its softest phonons may depend much on the method or the meshes, and these values may be well off.", "The values aren't for the structure given, but for the one to which it relaxes again in PBEsol without dispersion forces or spin–orbit coupling, where its volume is 3.0% smaller.", "The anisotropic transition temperature is from equations that let the gap vary over the Fermi surface, and follow the density of states away from the Fermi level. At a quarter of that temperature, the middle 90% of the states at the Fermi level have gaps of 0.066 to 0.154 meV, a spread of 75% of their mean. With a transition under 1 K, that spread is unsure, and isn't among the values.", "With an eighth of the points on the mesh for the Fermi surface, λ comes out 2% lower, and the transition within 0.1 K. The full mesh's density of states is within 3% of the converged one. The phonons' own mesh wasn't refined. The phonons were calculated directly at none of the wavevectors that would double the primitive cell, so an instability there could be missed."]}, "run_times": {"this_property": ["PBEsol single point (8 atoms, 48 k-points): 3 s on 4 vCPUs (AMD EPYC).", "PBEsol relaxation (8 atoms, 144 k-points, 7 steps): 13 s on 4 vCPUs (AMD EPYC).", "PBEsol relaxation (8 atoms, 495 k-points, 7 steps): 31 s on 16 vCPUs (Intel Xeon).", "PBEsol+SOC DFPT electron–phonon coupling with its ground state, Boltzmann resistivity and Eliashberg equations (8 atoms, 243 k-points, 9-point q-mesh, 4,608-point fine k- and q-mesh): 1.7 h on 60 vCPUs (Intel Xeon).", "Together these used 104 vCPU-hours."]}}